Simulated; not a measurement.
{"formula": "Ti2GaC", "space_group": "P6_3/mmc", "property": "surface energy and work function", "of": {"face": "(1 0 -1 1)", "termination": "half a plane of C, with Ga at 0.22 Å beneath it as cut"}, "method": {"name": "r²SCAN on a slab", "program": "dft", "known_error": "In our r²SCAN tests, work functions were 0.2 eV too low on average and up to 0.7 (37 faces of 16 crystals), and five elements' mean surface energies within 21% of measurement; compounds' are untested."}, "notes": ["The surface stress is rough: in our test on one face of a metal, it went from 0.8 to 1.9 N/m with the mesh and the thickness.", "The cut leaves half of one plane on each side, and a face that ends in a whole plane can have very different values.", "The cut breaks 26.3 Ti–Ti (2.89 to 3.07 Å), 12.0 Ti–C (2.11 Å), 9.6 Ga–Ga (3.07 Å) and 9.6 Ti–Ga (2.82 Å) bonds per nm², for the two new faces together.", "The slab is bare and stoichiometric. A learned potential (PET-OMat) chose its cut and starting positions, from which r²SCAN relaxed it. A reconstruction may have been missed, and no other thickness was tried."], "values": {"surface_energy_J_per_m2": 2.28, "work_function_eV": 4.24, "tensile_surface_stress_averaged_over_directions_N_per_m": 0.9, "outer_atoms_move_out_from_slab_middle_A": {"C": -0.27}}, "structure": {"cell": {"a": 3.068, "c": 13.356}, "sites": [["Ti", "4f", "1/3", "2/3", 0.5855], ["Ga", "2c", "1/3", "2/3", 0.25], ["C", "2a", 0, 0, 0]], "relaxed_in": "r²SCAN", "starting_structure": "a calculated one from the Materials Project", "slab": {"atoms": 64, "thickness_A": 10.4, "surface_cell": {"a": 6.14, "b": 13.7, "gamma": 83.6}}}, "ground_state": {"method": "r²SCAN", "program": "dft", "energy_above_hull_meV_per_atom": 0, "magnetic_order": "none"}, "notes_on_the_results": {"notes": ["Another cut of this face gives 2.38 J/m², as the mean of its two sides."]}, "run_times": {"this_property": ["The learned potential PET-OMat, first guess at the structure, which DFT may not use (8 atoms): 9 s on 4 vCPUs (Intel Xeon).", "The learned potential PET-OMat, screening and relaxations of candidate slabs, 3 runs (at most 112 atoms): from 52 s (1 face) to 3.2 min (13 faces) on 16 vCPUs (Intel Xeon), summing to 5.5 min.", "r²SCAN relaxation in a fixed cell (8 atoms, 144 k-points, cell with vacuum, 4 steps): 38 s on 4 vCPUs (Intel Xeon).", "r²SCAN relaxation in a fixed cell, 3 runs (cell with vacuum, 4 steps): from 66 s (32 atoms, 36 k-points) to 4.5 min (64 atoms, 18 k-points) on 16 vCPUs (AMD EPYC), summing to 8.2 min.", "r²SCAN single point, 4 runs (8 atoms): from 50 s (1,620 k-points) to 4.4 min (1,800 k-points) on 4 vCPUs (Intel Xeon), summing to 9.6 min.", "r²SCAN single point, 4 runs: from 40 s (32 atoms, 90 k-points, cell with vacuum) to 3.6 min (64 atoms, 36 k-points, cell with vacuum) on 16 vCPUs, summing to 6.4 min.", "Together these used 6.1 vCPU-hours.", "These runs were for 4 cuts of its faces together."]}}